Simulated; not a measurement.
{"material": "LaScO₃/KTaO₃ on GdScO₃(001)", "family": "junctions of perovskite oxides", "design": {"substrate": "GdScO3", "face": "001", "first": "LaScO3", "second": "KTaO3"}, "junction": "LaScO₃/KTaO₃ on GdScO₃(001)", "structure": "perovskite", "substrate": "GdScO₃", "face": "(001)", "method": {"program": "dft", "version": "0.2.0 for most permittivities and relaxations of superlattices", "settings": "PAW at 520 eV. Each layer is relaxed in r²SCAN as a strained bulk crystal. Its band edges are those of a dielectric-dependent hybrid, which is PBE0 with its share of exact exchange set once to the inverse of the layer's electronic permittivity in r²SCAN. r²SCAN adds the shifts from a finer k-mesh and from spin–orbit coupling. The potentials at the atoms of an r²SCAN superlattice line up the two layers, whose middles are held while the interfaces relax, and the barriers are the mean of its two interfaces'."}, "check_against_measurements": {"summary": "The barrier for holes was compared with five measured junctions (Schafranek et al., 2011; Treske et al., 2015; Baniecki et al., 2017; Kim et al., 2019; Hoffmann et al., 2026), which are too few for a verdict. Two of the five are photoemission values that their authors think 0.3 and 0.4 eV too small, and two more junctions were left out since laboratories disagree. Its mean error was 0.58 eV in a value, more than the measured values' mean size of 0.34 eV, and 0.43 eV in a change between two junctions, which beats predicting no change (0.73 eV) only through one of the five. Two barriers calculated as 1.1 eV were measured as 0.16 and 0.30 eV, and one calculated as −0.54 eV as 0.15 eV. HSE06, which hadn't been chosen beforehand, did better on the same five, with 0.37 eV in a value and 0.16 eV in a change. The barrier for electrons did worse than predicting no change, with a mean error of 1.2 eV on six junctions, whose values were derived from valence offsets and gaps, or from tunnelling fits that their authors call underestimates (Kim et al., 2017 and 2019; Cho et al., 2021). Alloys and the gaps are unchecked.", "properties": {"barrier for holes": {"bar": "missed, with too few cases, an error in a change of 0.43 eV, against a bar of 0.35 and 0.73 for predicting no change, and an error in a value of 0.58 eV, against a bar of 0.17", "least_change_taken_as_resolved": "0.75 eV"}}, "failed": {"barrier for electrons": "an error in a change of 0.83 eV, against a bar of 0.13 and 0.27 for predicting no change"}}, "warnings": "An alloy is one small ordered cell, the interfaces are undoped, and the atoms don't vibrate. Whether a layer could be grown, or would relax its strain, separate or take another structure, is untested. Each bulk layer keeps a centre of inversion, so a ferroelectric is calculated unpolarised. The superlattice's free planes can polarise. In five junctions with a titanate, barring their moves in the plane changed the r²SCAN line-up by up to 0.05 eV. Relaxed in the DFT code's r²SCAN, eleven alloys' lattice constants lay from 0.1% below to 0.8% above the interpolated ones, so an alloy's strains can be out by that much. Two B cations in equal amounts are in rock-salt order, whose gap may be far from a random alloy's. The layers share an AO plane at one interface and a BO₂ plane at the other, and the barriers are the mean of the two. Those planes leave no charge even where the cations' valences differ, so any electron gas is left out.", "definitions": "The barrier for electrons is the second layer's conduction edge less the first's, and that for holes is the first's valence edge less the second's. Of the four methods, the last is the result, and the only one that the check against measurements speaks of. The substrate only sets the lattice in the plane. Strain is positive under tension, against a lattice that in an alloy is interpolated linearly between calculated ones.", "barriers_from_the_first_layer_into_the_second_eV": {"r²SCAN": {"electrons": -2.081, "holes": 0.236}, "HSE06": {"electrons": -2.448, "holes": 0.228}, "dielectric-dependent hybrid": {"electrons": -2.428, "holes": 0.164}, "that hybrid with spin–orbit coupling": {"electrons": -2.581, "holes": 0.17}}, "calculated_alignment": "staggered (type II)", "layers": [{"material": "LaScO₃", "is_an_ordered_model_of_an_alloy": false, "strains_along_the_cell_vectors_in_the_plane_percent": [-2.3, -2.3], "principal_strains_in_the_plane_percent": [-2.3, -2.3], "strain_along_the_growth_percent": 1.93, "mean_bonds_A": {"Sc–O": 2.084}, "mean_B_O_B_angles_degrees": {"in the plane": 148.1, "across the plane": 150.8}, "electronic_permittivity_r2scan": 4.65, "share_of_exact_exchange": 0.215, "orbitals_of_the_edges_r2scan": {"valence": {"O 2p": 0.959, "Sc 3p": 0.005, "La 5p": 0.011, "La 5d": 0.019, "La 4f": 0.006}, "conduction": {"O 2p": 0.027, "Sc 3d": 0.633, "La 5d": 0.114, "La 4f": 0.225}}, "gap_eV": {"r²SCAN": 4.492, "HSE06": 5.822, "dielectric-dependent hybrid": 6.209, "that hybrid with spin–orbit coupling": 6.209}, "structure_before_relaxing_A": {"symbols": ["O", "O", "O", "O", "O", "O", "O", "O", "O", "O", "O", "O", "Sc", "Sc", "Sc", "Sc", "La", "La", "La", "La"], "cell": [[5.601, 0.0, 0.0], [0.0, 5.601, 0.0], [0.0, 0.0, 8.221101]], "positions": [[1.260225, 1.540275, -0.205545], [4.060725, 1.260225, 0.205545], [1.540275, 4.340775, -0.205545], [4.340775, 4.060725, 0.205545], [0.280026, 0.0, 2.055275], [2.520474, 2.8005, 2.055275], [1.260225, 1.540275, 4.316096], [4.060725, 1.260225, 3.905006], [1.540275, 4.340775, 4.316096], [4.340775, 4.060725, 3.905006], [-0.280026, 0.0, 6.165826], [3.080526, 2.8005, 6.165826], [0.0, 0.0, 0.0], [2.8005, 2.8005, 0.0], [0.0, 0.0, 4.110551], [2.8005, 2.8005, 4.110551], [2.8005, 0.0, 2.055275], [0.0, 2.8005, 2.055275], [2.8005, 0.0, 6.165826], [0.0, 2.8005, 6.165826]]}, "structure_after_relaxing_A": {"symbols": ["O", "O", "O", "O", "O", "O", "O", "O", "O", "O", "O", "O", "Sc", "Sc", "Sc", "Sc", "La", "La", "La", "La"], "cell": [[5.601, 0.0, 0.0], [0.0, 5.601, 0.0], [0.0, 0.0, 8.263131]], "positions": [[1.138598, 1.664897, 7.837797], [3.939098, 1.135603, 0.425334], [1.661902, 4.465397, 7.837797], [4.462402, 3.936103, 0.425334], [0.519027, 0.13991, 2.065783], [2.281473, 2.94041, 2.065783], [1.138598, 1.664897, 4.5569], [3.939098, 1.135603, 3.706231], [1.661902, 4.465397, 4.5569], [4.462402, 3.936103, 3.706231], [5.081973, -0.13991, 6.197349], [3.319527, 2.66059, 6.197349], [0.0, -0.0, 0.0], [2.8005, 2.8005, 0.0], [0.0, -0.0, 4.131566], [2.8005, 2.8005, 4.131566], [2.861946, -0.211623, 2.065783], [-0.061446, 2.588877, 2.065783], [2.739054, 0.211623, 6.197349], [0.061446, 3.012123, 6.197349]]}}, {"material": "KTaO₃", "is_an_ordered_model_of_an_alloy": false, "strains_along_the_cell_vectors_in_the_plane_percent": [-0.74, -0.74], "principal_strains_in_the_plane_percent": [-0.74, -0.74], "strain_along_the_growth_percent": 0.27, "mean_bonds_A": {"Ta–O": 1.987}, "mean_B_O_B_angles_degrees": {"in the plane": 179.9, "across the plane": 179.9}, "electronic_permittivity_r2scan": 4.89, "share_of_exact_exchange": 0.204, "orbitals_of_the_edges_r2scan": {"valence": {"O 2p": 1.0}, "conduction": {"Ta 5d": 1.0}}, "gap_eV": {"r²SCAN": 2.647, "HSE06": 3.602, "dielectric-dependent hybrid": 3.945, "that hybrid with spin–orbit coupling": 3.798}, "structure_before_relaxing_A": {"symbols": ["O", "O", "O", "O", "O", "O", "O", "O", "O", "O", "O", "O", "Ta", "Ta", "Ta", "Ta", "K", "K", "K", "K"], "cell": [[5.601, 0.0, 0.0], [0.0, 5.601, 0.0], [0.0, 0.0, 8.01585]], "positions": [[1.260225, 1.540275, -0.200406], [4.060725, 1.260225, 0.200406], [1.540275, 4.340775, -0.200406], [4.340775, 4.060725, 0.200406], [0.280036, 0.0, 2.003962], [2.520464, 2.8005, 2.003962], [1.260225, 1.540275, 4.208331], [4.060725, 1.260225, 3.807518], [1.540275, 4.340775, 4.208331], [4.340775, 4.060725, 3.807518], [-0.280036, 0.0, 6.011887], [3.080536, 2.8005, 6.011887], [0.0, 0.0, 0.0], [2.8005, 2.8005, 0.0], [0.0, 0.0, 4.007925], [2.8005, 2.8005, 4.007925], [2.8005, 0.0, 2.003962], [0.0, 2.8005, 2.003962], [2.8005, 0.0, 6.011887], [0.0, 2.8005, 6.011887]]}, "structure_after_relaxing_A": {"symbols": ["O", "O", "O", "O", "O", "O", "O", "O", "O", "O", "O", "O", "Ta", "Ta", "Ta", "Ta", "K", "K", "K", "K"], "cell": [[5.601, 0.0, 0.0], [0.0, 5.601, 0.0], [0.0, 0.0, 8.001545]], "positions": [[1.399723, 1.40077, 8.000824], [4.200223, 1.39973, 0.000721], [1.400777, 4.20127, 8.000824], [4.201277, 4.20023, 0.000721], [0.00093, 0.000111, 2.000386], [2.79957, 2.800611, 2.000386], [1.399723, 1.40077, 4.001493], [4.200223, 1.39973, 4.000052], [1.400777, 4.20127, 4.001493], [4.201277, 4.20023, 4.000052], [5.60007, -0.000111, 6.001159], [2.80143, 2.800389, 6.001159], [0.0, 0.0, 0.0], [2.8005, 2.8005, 0.0], [0.0, 0.0, 4.000772], [2.8005, 2.8005, 4.000772], [2.80058, -1e-06, 2.000386], [-8e-05, 2.800499, 2.000386], [2.80042, 1e-06, 6.001159], [8e-05, 2.800501, 6.001159]]}}], "superlattice": {"thicknesses_A": {"KTaO₃": 22.0, "LaScO₃": 26.9}, "atoms_held": [1, 3, 6, 8, 11, 14, 17, 20, 23, 26, 29, 31, 34, 36, 39, 42, 45, 48, 51, 53, 56, 59, 63, 66, 70, 73, 76, 79, 82, 85, 89, 92, 95, 98, 102, 105, 108, 111, 115, 118], "structure_before_relaxing_A": {"symbols": ["O", "O", "O", "O", "O", "O", "O", "O", "O", "O", "O", "O", "O", "O", "O", "O", "O", "O", "O", "O", "O", "O", "O", "O", "O", "O", "O", "O", "O", "O", "O", "O", "O", "Ta", "Ta", "Ta", "Ta", "Ta", "Ta", "Ta", "Ta", "Ta", "Ta", "Ta", "K", "K", "K", "K", "K", "K", "K", "K", "K", "K", "K", "O", "O", "O", "O", "O", "O", "O", "O", "O", "O", "O", "O", "O", "O", "O", "O", "O", "O", "O", "O", "O", "O", "O", "O", "O", "O", "O", "O", "O", "O", "O", "O", "O", "O", "O", "O", "O", "O", "O", "Sc", "Sc", "Sc", "Sc", "Sc", "Sc", "Sc", "Sc", "Sc", "Sc", "Sc", "Sc", "Sc", "La", "La", "La", "La", "La", "La", "La", "La", "La", "La", "La", "La", "La"], "cell": [[5.601, 0.0, 0.0], [0.0, 5.601, 0.0], [0.0, 0.0, 48.859424]], "positions": [[1.399723, 1.40077, 48.858704], [1.399723, 1.40077, 8.000824], [1.399723, 1.40077, 16.002369], [4.200223, 1.39973, 8.002266], [4.200223, 1.39973, 16.003811], [1.400777, 4.20127, 48.858704], [1.400777, 4.20127, 8.000824], [1.400777, 4.20127, 16.002369], [4.201277, 4.20023, 8.002266], [4.201277, 4.20023, 16.003811], [0.00093, 0.000111, 2.000386], [0.00093, 0.000111, 10.001931], [0.00093, 0.000111, 18.003476], [2.79957, 2.800611, 2.000386], [2.79957, 2.800611, 10.001931], [2.79957, 2.800611, 18.003476], [1.399723, 1.40077, 4.001493], [1.399723, 1.40077, 12.003038], [1.399723, 1.40077, 20.004583], [4.200223, 1.39973, 4.000052], [4.200223, 1.39973, 12.001597], [4.200223, 1.39973, 20.003142], [1.400777, 4.20127, 4.001493], [1.400777, 4.20127, 12.003038], [1.400777, 4.20127, 20.004583], [4.201277, 4.20023, 4.000052], [4.201277, 4.20023, 12.001597], [4.201277, 4.20023, 20.003142], [5.60007, 5.600889, 6.001159], [5.60007, 5.600889, 14.002704], [2.80143, 2.800389, 6.001159], [2.80143, 2.800389, 14.002704], [2.80143, 2.800389, 22.004249], [-0.0, -0.0, 0.0], [-0.0, -0.0, 8.001545], [-0.0, -0.0, 16.00309], [2.8005, 2.8005, 8.001545], [2.8005, 2.8005, 16.00309], [-0.0, -0.0, 4.000772], [-0.0, -0.0, 12.002317], [-0.0, -0.0, 20.003862], [2.8005, 2.8005, 4.000772], [2.8005, 2.8005, 12.002317], [2.8005, 2.8005, 20.003862], [2.80058, 5.600999, 2.000386], [2.80058, 5.600999, 10.001931], [2.80058, 5.600999, 18.003476], [5.60092, 2.800499, 2.000386], [5.60092, 2.800499, 10.001931], [5.60092, 2.800499, 18.003476], [2.80042, 1e-06, 6.001159], [2.80042, 1e-06, 14.002704], [8e-05, 2.800501, 6.001159], [8e-05, 2.800501, 14.002704], [8e-05, 2.800501, 22.004249], [1.138598, 1.664897, 23.644697], [1.138598, 1.664897, 31.907828], [1.138598, 1.664897, 40.170959], [3.939098, 1.135603, 24.495365], [3.939098, 1.135603, 32.758496], [3.939098, 1.135603, 41.021627], [3.939098, 1.135603, 0.425334], [1.661902, 4.465397, 23.644697], [1.661902, 4.465397, 31.907828], [1.661902, 4.465397, 40.170959], [4.462402, 3.936103, 24.495365], [4.462402, 3.936103, 32.758496], [4.462402, 3.936103, 41.021627], [4.462402, 3.936103, 0.425334], [0.519027, 0.13991, 26.135814], [0.519027, 0.13991, 34.398945], [0.519027, 0.13991, 42.662076], [2.281473, 2.94041, 26.135814], [2.281473, 2.94041, 34.398945], [2.281473, 2.94041, 42.662076], [1.138598, 1.664897, 28.626931], [1.138598, 1.664897, 36.890062], [1.138598, 1.664897, 45.153193], [3.939098, 1.135603, 27.776262], [3.939098, 1.135603, 36.039393], [3.939098, 1.135603, 44.302524], [1.661902, 4.465397, 28.626931], [1.661902, 4.465397, 36.890062], [1.661902, 4.465397, 45.153193], [4.462402, 3.936103, 27.776262], [4.462402, 3.936103, 36.039393], [4.462402, 3.936103, 44.302524], [5.081973, 5.46109, 22.004249], [5.081973, 5.46109, 30.26738], [5.081973, 5.46109, 38.530511], [5.081973, 5.46109, 46.793642], [3.319527, 2.66059, 30.26738], [3.319527, 2.66059, 38.530511], [3.319527, 2.66059, 46.793642], [0.0, -0.0, 24.070031], [0.0, -0.0, 32.333162], [0.0, -0.0, 40.596293], [2.8005, 2.8005, 24.070031], [2.8005, 2.8005, 32.333162], [2.8005, 2.8005, 40.596293], [2.8005, 2.8005, -0.0], [0.0, -0.0, 28.201597], [0.0, -0.0, 36.464728], [0.0, -0.0, 44.727859], [2.8005, 2.8005, 28.201597], [2.8005, 2.8005, 36.464728], [2.8005, 2.8005, 44.727859], [2.861946, 5.389377, 26.135814], [2.861946, 5.389377, 34.398945], [2.861946, 5.389377, 42.662076], [5.539554, 2.588877, 26.135814], [5.539554, 2.588877, 34.398945], [5.539554, 2.588877, 42.662076], [2.739054, 0.211623, 22.004249], [2.739054, 0.211623, 30.26738], [2.739054, 0.211623, 38.530511], [2.739054, 0.211623, 46.793642], [0.061446, 3.012123, 30.26738], [0.061446, 3.012123, 38.530511], [0.061446, 3.012123, 46.793642]]}, "structure_after_relaxing_A": {"symbols": ["O", "O", "O", "O", "O", "O", "O", "O", "O", "O", "O", "O", "O", "O", "O", "O", "O", "O", "O", "O", "O", "O", "O", "O", "O", "O", "O", "O", "O", "O", "O", "O", "O", "Ta", "Ta", "Ta", "Ta", "Ta", "Ta", "Ta", "Ta", "Ta", "Ta", "Ta", "K", "K", "K", "K", "K", "K", "K", "K", "K", "K", "K", "O", "O", "O", "O", "O", "O", "O", "O", "O", "O", "O", "O", "O", "O", "O", "O", "O", "O", "O", "O", "O", "O", "O", "O", "O", "O", "O", "O", "O", "O", "O", "O", "O", "O", "O", "O", "O", "O", "O", "Sc", "Sc", "Sc", "Sc", "Sc", "Sc", "Sc", "Sc", "Sc", "Sc", "Sc", "Sc", "Sc", "La", "La", "La", "La", "La", "La", "La", "La", "La", "La", "La", "La", "La"], "cell": [[5.601, 0.0, 0.0], [0.0, 5.601, 0.0], [0.0, 0.0, 48.859424]], "positions": [[1.231238, 1.485852, 48.412197], [1.399723, 1.40077, 8.000824], [1.393555, 1.403706, 15.981469], [4.200223, 1.39973, 8.002266], [4.195968, 1.404906, 16.022092], [1.484488, 4.379327, 48.401474], [1.400777, 4.20127, 8.000824], [1.39323, 4.203103, 15.98104], [4.201277, 4.20023, 8.002266], [4.193748, 4.204935, 16.022197], [0.128104, 0.008735, 1.95097], [0.00093, 0.000111, 10.001931], [0.056525, 0.001323, 17.999891], [2.705172, 2.807911, 2.058786], [2.79957, 2.800611, 10.001931], [2.720306, 2.80257, 17.997769], [1.400325, 1.389381, 4.041218], [1.399723, 1.40077, 12.003038], [1.422014, 1.378005, 20.149163], [4.214639, 1.393107, 3.967747], [4.200223, 1.39973, 12.001597], [4.169251, 1.382347, 19.904878], [1.394769, 4.20563, 4.041761], [1.400777, 4.20127, 12.003038], [1.443512, 4.261862, 20.150818], [4.212698, 4.209762, 3.967926], [4.201277, 4.20023, 12.001597], [4.206091, 4.200157, 19.908785], [5.585402, 5.601342, 6.000341], [5.60007, 5.600889, 14.002704], [2.816646, 2.801272, 6.021098], [2.80143, 2.800389, 14.002704], [2.99646, 2.732495, 21.927805], [-0.043434, 0.016024, 0.021553], [0.0, 0.0, 8.001545], [0.001809, 0.006436, 15.997923], [2.8005, 2.8005, 8.001545], [2.792576, 2.807332, 15.997148], [0.015793, -0.004957, 4.039297], [0.0, 0.0, 12.002317], [-0.034794, 0.052832, 20.012229], [2.799183, 2.795137, 3.966895], [2.8005, 2.8005, 12.002317], [2.808349, 2.868493, 20.010265], [2.820691, 5.588329, 2.010941], [2.80058, 5.600999, 10.001931], [2.78979, 5.621413, 17.975268], [5.583453, 2.789007, 2.009934], [5.60092, 2.800499, 10.001931], [5.592509, 2.81572, 17.984535], [2.806687, -0.001455, 6.00674], [2.80042, 1e-06, 14.002704], [-0.00034, 2.799081, 6.006541], [8e-05, 2.800501, 14.002704], [0.022291, 2.878053, 22.100297], [1.278499, 1.543172, 23.838639], [1.138598, 1.664897, 31.907828], [1.136578, 1.665287, 40.17257], [3.977661, 1.108044, 24.336537], [3.939098, 1.135603, 32.758496], [3.937301, 1.135497, 41.02016], [4.083776, 1.21764, -0.013276], [1.789161, 4.51937, 23.7818], [1.661902, 4.465397, 31.907828], [1.661294, 4.466529, 40.170623], [4.465526, 3.946401, 24.552271], [4.462402, 3.936103, 32.758496], [4.461413, 3.936217, 41.021782], [4.406677, 4.071423, -0.022292], [0.500693, 0.105475, 26.164279], [0.519027, 0.13991, 34.398945], [0.504735, 0.135464, 42.646762], [2.31739, 2.933529, 26.159518], [2.281473, 2.94041, 34.398945], [2.288145, 2.939497, 42.642667], [1.151473, 1.660748, 28.627644], [1.138598, 1.664897, 36.890062], [1.087591, 1.701122, 45.079154], [3.949507, 1.129936, 27.77041], [3.939098, 1.135603, 36.039393], [3.902581, 1.094175, 44.338009], [1.675903, 4.462095, 28.634798], [1.661902, 4.465397, 36.890062], [1.702037, 4.506722, 45.081198], [4.489483, 3.916247, 27.799742], [4.462402, 3.936103, 36.039393], [4.495188, 3.895918, 44.351636], [5.30815, 5.586961, 21.940266], [5.085399, 5.46135, 30.274609], [5.081973, 5.46109, 38.530511], [5.193597, 5.524116, 46.767794], [3.326803, 2.655574, 30.276091], [3.319527, 2.66059, 38.530511], [3.21338, 2.685545, 46.735996], [0.063544, -0.047697, 24.112341], [0.0, 0.0, 32.333162], [-0.005152, -0.000286, 40.584448], [2.796304, 2.795741, 24.121075], [2.8005, 2.8005, 32.333162], [2.802358, 2.800403, 40.585339], [2.802452, 2.829713, -0.009431], [0.006002, -0.007443, 28.211145], [0.0, 0.0, 36.464728], [0.016859, -0.008434, 44.695049], [2.82132, 2.801464, 28.213925], [2.8005, 2.8005, 36.464728], [2.774964, 2.793935, 44.701965], [2.875166, 5.402586, 26.112536], [2.861946, 5.389377, 34.398945], [2.853024, 5.384973, 42.652788], [5.574326, 2.581131, 26.140123], [5.539554, 2.588877, 34.398945], [5.542658, 2.584392, 42.656198], [2.777332, 0.200304, 22.207475], [2.742513, 0.211131, 30.268453], [2.739054, 0.211623, 38.530511], [2.775531, 0.17794, 46.758521], [0.068841, 3.011089, 30.261613], [0.061446, 3.012123, 38.530511], [-0.015601, 2.954488, 46.763102]]}}, "run_times": ["r²SCAN relaxation of a strained layer in the DFT code, 4 runs (20 atoms): 23 to 54 s each on 16 vCPUs (AMD EPYC, Intel Xeon).", "r²SCAN bands and permittivity of a strained layer in the DFT code, 2 runs (20 atoms): 56 to 58 s each on 16 vCPUs (AMD EPYC).", "r²SCAN, HSE06, dielectric-dependent hybrid and spin–orbit levels of a strained layer in the DFT code, 2 runs (20 atoms): 83 to 162 s each on 16 vCPUs (AMD EPYC).", "r²SCAN relaxation of the superlattice (120 atoms): 283 s on 16 vCPUs (Intel Xeon)."]}